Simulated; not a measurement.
{"formula": "Ca2NiCu3Sb4", "space_group": "P-4m2", "property": "relaxed structure and formation energy", "method": {"name": "r²SCAN", "program": "dft", "known_error": "On compounds other than oxides and halides in our tests, it missed measured formation enthalpies by 0.06 eV per atom and volumes by 1.6% on average. Its competing phases and elements may have used any of our builds. Put on one zero, their energies agreed within 0.13 meV per atom in nine of ten, but about one magnetic run in fifty ended in another state."}, "notes": ["A learned potential took the relaxation's first steps, and DFT finished it. No distortion of lower symmetry was looked for, except any that an order of spins or orbitals brings, so the crystal may be unstable against one.", "The values with spin–orbit coupling rest on a further run, with no atom moved. All the others leave it out.", "The hull is built from a list of measured and predicted phases of these elements, in the same method. Most of those were relaxed by a learned potential and then loosely by DFT, which in a few left the potential's cell as it was.", "In our tests the cohesive energies of 22 transition metals missed by 0.4 eV per atom on average, and a compound carries its elements' errors in proportion.", "The states at the Fermi level are averaged over about 0.1 eV.", "A label such as Cu1 counts that element's sites, in the structure's order.", "Our list of phases has no other structure of this formula, so none was compared."], "structure": {"cell": {"a": 4.455, "c": 10.631}, "sites": [["Ca", "2g", 0, 0.5, 0.2275], ["Ni", "1a", 0, 0, 0], ["Cu", "1b", 0.5, 0.5, 0], ["Cu", "2g", 0, 0.5, 0.6374], ["Sb", "1c", 0.5, 0.5, 0.5], ["Sb", "1d", 0, 0, 0.5], ["Sb", "2g", 0, 0.5, 0.8744]], "relaxed_in": "r²SCAN", "before_relaxation": {"source": "a calculated one from the Alexandria database", "space_group": "P-4m2", "cell": {"a": 4.475, "c": 10.777}, "sites": [["Ca", "2g", 0, 0.5, 0.2245], ["Ni", "1a", 0, 0, 0], ["Cu", "1b", 0.5, 0.5, 0], ["Cu", "2g", 0, 0.5, 0.6395], ["Sb", "1c", 0.5, 0.5, 0.5], ["Sb", "1d", 0, 0, 0.5], ["Sb", "2g", 0, 0.5, 0.8745]]}}, "values": {"formation_energy_eV_per_atom": -0.428, "energy_above_hull_meV_per_atom": 105, "cohesive_energy_eV_per_atom": 3.5, "band_gap_eV": 0.0, "states_at_fermi_level_per_eV_per_atom": 0.39, "unenhanced_sommerfeld_coefficient_mJ_per_K2_per_mol_of_atoms": 0.91, "density_g_per_cm3": 6.43, "volume_Å3_per_atom": 21.1, "magnetic_order": "none", "formation_energy_with_spin_orbit_eV_per_atom": -0.425, "band_gap_with_spin_orbit_eV": 0.0, "states_at_fermi_level_with_spin_orbit_per_eV_per_atom": 0.38, "dimensions_of_bonding": 3, "is_polar": false, "nearest_neighbours_Å": {"Cu–Sb": 2.52, "Ni–Sb": 2.6, "Ca–Ni": 3.29}, "neighbours": {"Ca": "2 Ni at 3.29 Å, 6 Cu (2 at 3.29 and 4 at 3.46 Å) and 9 Sb (4 at 3.33, 4 at 3.65 and 1 at 3.75 Å)", "Ni": "4 Sb at 2.60 Å, 4 Cu at 3.15 Å and 4 Ca at 3.29 Å", "Cu1": "4 Sb at 2.60 Å, 4 Ni at 3.15 Å and 4 Ca at 3.29 Å", "Cu2": "5 Sb (1 at 2.52 and 4 at 2.66 Å) and 4 Ca at 3.46 Å", "Sb1 and Sb2": "4 Cu at 2.66 Å, 4 Sb at 3.15 Å and 4 Ca at 3.65 Å [distorted cuboctahedron]", "Sb3": "3 Cu (1 at 2.52 and 2 at 2.60 Å), 2 Ni at 2.60 Å and 4 Ca at 3.33 Å [1 more Ca at 3.75 Å]"}, "lowest_mixture_of_other_formulas": [{"formula": "CaCuSb", "space_group": "P6_3/mmc", "share_of_atoms": 0.6, "formation_energy_eV_per_atom": -0.791, "structure_is_from": "the Materials Project"}, {"formula": "NiSb2", "space_group": "Pnnm", "share_of_atoms": 0.3, "formation_energy_eV_per_atom": -0.193, "structure_is_from": "the Materials Project"}, {"formula": "Cu", "share_of_atoms": 0.1}], "energy_above_that_mixture_meV_per_atom": 105}, "notes_on_the_results": {"notes": ["The formation energy is relative to fcc Ca, ferromagnetic fcc Ni, fcc Cu and rhombohedral Sb.", "No lower state came from starting with parallel or opposed spins."]}, "run_times": {"relaxation_and_ground_state": ["The learned potential PET-OMat, first guess at the structure, which DFT may not use (10 atoms): 12 s on 4 vCPUs (AMD EPYC).", "r²SCAN single point, 8 runs: from 12 s (10 atoms, 144 k-points, light settings) to 66 s (20 atoms, 72 k-points, spin-polarised, light settings) on 4 vCPUs (Intel Xeon), summing to 4.6 min.", "r²SCAN single point (20 atoms, 72 k-points, spin-polarised, light settings): 21 s on 16 vCPUs (AMD EPYC).", "r²SCAN relaxation, 2 runs (10 atoms): 13 s (432 k-points, 4 steps) and 29 s (196 k-points, 5 steps) on 16 vCPUs.", "r²SCAN single point with band energies (10 atoms, 200 k-points, bands at 121 k-points): 11 s on 16 vCPUs (AMD EPYC).", "r²SCAN single point with density of states (10 atoms, 147 k-points, 1,176-point k-mesh for the density of states): 19 s on 16 vCPUs (Intel Xeon).", "r²SCAN+SOC single point with density of states (10 atoms, 147 k-points, 1,176-point k-mesh for the density of states): 37 s on 16 vCPUs (AMD EPYC).", "Together these used 54 vCPU-minutes."]}}